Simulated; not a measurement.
{"formula": "CrN", "space_group": "Fm-3m", "property": "the elastic constants, and the bulk, shear and Young's moduli", "method": {"name": "small strains, starting from the crystal as relaxed in r²SCAN", "program": "VASP 6.6.1", "run_in": "r²SCAN", "as_run": ["VASP strained the relaxed crystal, in r²SCAN."], "in_general": "The cell is strained slightly along each independent direction, its atoms are relaxed, and the elastic constants are read from the stresses, in the ground state's own method and magnetic order. The moduli are Hill's means for a dense polycrystal at 0 K. They say how a perfect crystal gives at first, and nothing of when it yields or breaks. Our DFT code, VASP or ABINIT gives the forces and stresses, and our own scripts fit the constants to them. Outside our DFT code they also relax the atoms, and they correct VASP's stress for its cutoff."}, "notes": ["VASP strained the relaxed crystal, in r²SCAN."], "values": {"bulk_modulus_in_GPa": 268, "shear_modulus_in_GPa": 194, "Young's_modulus_in_GPa": 470}, "structure": {"cell": {"a": 4.143}, "sites": [["Cr", "4a", 0, 0, 0], ["N", "4b", 0.5, 0.5, 0.5]], "relaxed_in": "r²SCAN", "starting_structure": "a measured one from the Crystallography Open Database"}, "notes_on_the_results": {"notes": ["Elastic constants in GPa (atoms relaxed under strains of about 1%, averaged over magnetic domains): C₁₁ = 611, C₁₂ = 97.0, C₄₄ = 161.", "A polycrystal, by Hill's mean: bulk modulus 268 GPa, shear modulus 194 GPa, Young's modulus 470 GPa, Poisson's ratio 0.21."]}, "run_times": {"this_calculation": ["The learned potential PET-OMat, finite-difference Hessian to precondition DFT's relaxation, 7 runs (8 atoms): 8 to 10 s each on 4 vCPUs (AMD EPYC), summing to 67 s.", "VASP, r²SCAN relaxation in a fixed cell for the elastic constants, 7 runs (8 atoms, 4,416 k-points, spin-polarised): from 36 min (3 steps) to 3.0 h (6 steps) on 32 vCPUs, summing to 15 h.", "Together these used 468 vCPU-hours."]}}